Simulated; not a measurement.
{"formula": "ErCu(TeO3)2Cl", "space_group": "P2_1/c", "property": "magnetic ground state among collinear orders", "method": {"name": "r²SCAN", "program": "our DFT code", "known_error": "On insulators without a U in our tests, it told rightly whether a magnet has a net moment or is an antiferromagnet in 124 of 135, missed measured ordered moments by 0.4 μB on average, and gave an order to 9 of 22 that really have none. Its competing phases and elements may have used any of our builds. Put on one zero, their energies agreed within 0.13 meV per atom in nine of ten, but about one magnetic run in fifty ended in another state."}, "notes": ["The moments are spins alone, and a site's is that within a sphere whose radius is about 0.4 of its atom's shortest bond.", "A label such as O1 counts that element's sites, in the structure's order.", "Er is calculated as trivalent, with its 4f electrons held in the core, so their moment and levels are left out. Its PAW file is pslibrary's, regenerated with an added f projector that was set by agreement with VASP.", "It has no run with spin–orbit coupling, since our DFT code can't add it with our PAW files that hold 4f electrons in the core, and we run VASP with it for magnetic cells of at most 48 atoms, where this one has 88.", "The ground state leaves out spin–orbit coupling, which may narrow its gap."], "caution": "Some of these results are doubtful; see the notes after them.", "structure": {"cell": {"a": 5.365, "b": 14.855, "c": 9.09, "beta": 98.82}, "sites": [["Er", "4e", 0.2457, 0.0868, 0.4756], ["Cu", "4e", 0.2318, 0.226, 0.1798], ["Te", "4e", 0.2494, 0.6498, 0.7772], ["Te", "4e", 0.2713, 0.5904, 0.2932], ["Cl", "4e", 0.2266, 0.1038, 0.952], ["O", "4e", 0.0037, 0.1737, 0.6051], ["O", "4e", 0.0246, 0.6786, 0.2185], ["O", "4e", 0.1256, 0.5177, 0.1352], ["O", "4e", 0.3787, 0.5432, 0.8729], ["O", "4e", 0.4683, 0.1406, 0.2984], ["O", "4e", 0.4881, 0.2117, 0.5978]], "relaxed_in": "r²SCAN", "starting_structure": "a measured one from the Crystallography Open Database"}, "values": {"magnetic_order_without_4f_moments": "antiferromagnetic", "kind_of_order_is_decided_in_this_method": true, "net_moment_without_4f_moments_μB_per_formula_unit": 0.0, "site_moments_without_4f_moments_μB": {"Cu": [0.68, -0.68], "O1": [0.07, -0.07], "O2": [0.07, -0.07], "O5": [0.06, -0.06], "O6": [0.07, -0.07]}, "list_of_orders": [{"order": "the ground state's order (spins opposed in all of the Cu–Cu pairs at 4.60 Å, all at 5.37 Å and none at 7.71 Å)", "energy_meV_per_magnetic_atom": -5.3}, {"order": "spins opposed in all of the Cu–Cu pairs at 4.60 Å, all at 5.37 Å and all at 7.71 Å", "energy_meV_per_magnetic_atom": -5.3}, {"order": "spins opposed in half of the Cu–Cu pairs at 4.60 Å, all at 5.37 Å and all at 7.71 Å", "energy_meV_per_magnetic_atom": -5.2}, {"order": "spins opposed in half of the Cu–Cu pairs at 4.60 Å, all at 5.37 Å and none at 7.71 Å", "energy_meV_per_magnetic_atom": -5.2}, {"order": "parallel spins", "energy_meV_per_magnetic_atom": 0}]}, "ground_state": {"method": "r²SCAN", "program": "our DFT code", "energy_above_hull_meV_per_atom": 0}, "notes_on_the_results": {"notes": ["By their coarse meshes of k-points, the list's energies can be several meV off.", "Spins are opposed in all of the Cu–Cu pairs at 4.60 Å and in all at 5.37 Å. The spins form (1 0 −2) layers 0.9 to 2.8 Å apart, two up and two down.", "This is the lowest state found from 14 collinear starts. The list's distances and energies, per Cu, are from rougher runs with fewer k-points, on the structure relaxed from parallel spins. With the full k-points, and relaxed only where that promised a gain, this state lies 5.3 meV per Cu below parallel spins. Relaxing this order promised next to no gain, so its structure is the one to which the parallel start relaxed. The list leaves out further states, from −5.1 up.", "Without a U, the gap in r²SCAN of a compound with moments on an open d shell can be several times too narrow."]}}